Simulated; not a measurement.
{"formula": "Ba2MgB2S6", "space_group": "C2/m", "property": "effective masses", "method": {"name": "r²SCAN without spin–orbit coupling or phonons, as the bare bands' conductivity masses, averaged over each edge's carriers at 300 K", "program": "The DFT code and BoltzTraP2 26.3.1", "known_error": "In our tests against HSE06 with spin–orbit coupling, r²SCAN's mean masses were 8% off for the electrons of 12 semiconductors and 13% off for the holes of nine, which were mostly too light."}, "notes": ["A carrier's mass is the harmonic mean over directions.", "The distance to the next band is the least at one k-point, among the states within 0.1 eV of the edge.", "Coordinates of k are in the reciprocal axes of the conventional cell.", "The remaining notes are on the crystal's structure and ground state.", "The gap in r²SCAN is typically 20 to 30% too narrow, by our tests."], "values": {"electron_mass_mₑ": 0.8, "electron_masses_by_direction_mₑ": {"along b": 0.47, "at 23° from the normal to the ab plane": 1.0, "along [10−1]": 1.6}, "electron_density_of_states_mass_mₑ": 1.3, "effective_density_of_conduction_states_at_300_K_per_cm3": 3.9e+19, "conduction_bottom_at": "near k = (0.37, 0, −0.18)", "distance_to_the_next_conduction_band_eV": 0.79, "hole_mass_mₑ": 0.87, "hole_masses_by_direction_mₑ": {"along b": 0.43, "at 3° from a": 0.94, "at 3° from the normal to the ab plane": 33}, "hole_density_of_states_mass_mₑ": 2.5, "effective_density_of_valence_states_at_300_K_per_cm3": 1e+20, "valence_top_at": "near k = (0.04, 0, −0.26)", "distance_to_the_next_valence_band_eV": 0.06}, "structure": {"cell": {"a": 11.452, "b": 6.45, "c": 7.671, "beta": 118.28}, "sites": [["Ba", "4i", 0.2078, 0, 0.7048], ["Mg", "2a", 0, 0, 0], ["B", "4i", 0.4462, 0, 0.2342], ["S", "4i", 0.272, 0, 0.1652], ["S", "8j", 0.0383, 0.2572, 0.2775]], "relaxed_in": "r²SCAN", "starting_structure": "a calculated one from the Alexandria database"}, "ground_state": {"method": "r²SCAN", "program": "dft", "energy_above_hull_meV_per_atom": 38, "magnetic_order": "none"}, "run_times": {"this_property": ["r²SCAN single point with band energies, 2 runs (11 atoms, 36 k-points): 6 s (bands at 2 k-points) and 20 s (bands at 72 k-points) on 4 vCPUs (AMD EPYC).", "r²SCAN single point with band energies, 4 runs (11 atoms, 36 k-points): from 9 s (bands at 209 k-points) to 11 s (bands at 320 k-points) on 16 vCPUs (AMD EPYC), summing to 39 s.", "BoltzTraP2, band interpolation and Boltzmann transport (11 atoms, 4 bands, 509 irreducible k-points): 6 s on 4 vCPUs (Intel Xeon).", "Together these used 13 vCPU-minutes."]}}